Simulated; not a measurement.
{"formula": "Fe7Ir", "space_group": "Im-3m", "property": "optical response and colour of a metal", "method": {"name": "r²SCAN", "program": "dft", "known_error": "In our tests on 21 metals, its reflectance near 633 nm missed the measured one by 4 percentage points in the median, but by 19 to 28 in copper, TiN and AuAl₂, and in an earlier test by 38 in VN."}, "notes": ["The spectrum is that of independent particles, without local fields or spin–orbit coupling. The free electrons' damping isn't calculated, but taken as 0.1 eV. The transitions between bands are smeared by 0.1 eV, and their lifetimes, which would smooth peaks and dips, are left out.", "A reflectance is a flat surface's at normal incidence, and the colour is that of its mirror reflection in daylight. They and ε are means over polarisations. The film is free-standing and has that mean ε, and the sunlight is AM1.5G. The sphere is far smaller than the wavelength, and a value for a range is a mean over photon energy. The dip is the lowest clear local minimum from 390 to 750 nm, and its place is only rough.", "These are the figures of the magnetic order that is given, and can change much with that order. The plasma energy and colour can be far off if the moments are false.", "The lowest plasmon is taken as the first energy at which ε₁ rises through zero with an ε₂ under 2, or under 5 if that zero is sharp. The strongest peak of energy loss can lie far higher. Over 8 eV ε₁ often grazes zero, so the plasmon can be many eV wide, and another zero could have counted. Its energy hasn't been tested against measurement.", "The remaining notes are on the crystal's structure and ground state.", "The magnetic orders were compared without spin–orbit coupling, which is strong on Ir, and can change which is lowest.", "r²SCAN can give a metal moments that are too large, or that the real one lacks, and can choose the wrong order."], "structure": {"cell": {"a": 5.806}, "sites": [["Fe", "6b", 0, 0.5, 0.5], ["Fe", "8c", 0.25, 0.25, 0.25], ["Ir", "2a", 0, 0, 0]], "relaxed_in": "r²SCAN", "starting_structure": "a calculated one, made by putting other elements into a structure from the Materials Project or the Crystallography Open Database and relaxing it with the learned potential PET-OMat"}, "values": {"unscreened_plasma_energy_of_free_electrons_eV": 5.11, "lowest_plasmon_eV": 16.06, "interband_onset_eV": null, "reflectance_percent": {"450 nm": 53, "550 nm": 54, "633 nm": 55, "650 nm": 56}, "permittivity_at_633_nm": {"ε1": -1.2, "ε2": 20}, "dip_in_reflectance": {"wavelength_nm": 390, "reflectance_percent": 46}, "interband_ε2": {"0.5 eV": 69, "0.75 eV": 40, "1 eV": 31, "1.25 eV": 30, "1.5 eV": 25, "2 eV": 20, "3 eV": 14, "5 eV": 6.3}, "plasmonic_quality_−ε1/ε2_at_633_nm": 0.06, "colour_CIELAB": {"L*": 79, "a*": 0, "b*": 2, "C*": 2}, "sunlight_absorbed_by_an_opaque_piece_percent": 38, "daylight_through_a_10_nm_film_percent": 22, "absorption_of_a_small_sphere_in_water_um2_per_um3": {"400 to 700 nm": 14, "700 to 1350 nm": 5.1}, "mean_interband_ε2_from_800_to_2500_nm": 36}, "ground_state": {"method": "r²SCAN", "program": "dft", "energy_above_hull_meV_per_atom": 0, "magnetic_order": "ferromagnetic"}, "notes_on_the_results": {"notes": ["The mean ε₁ first rises through zero at 3.05 eV, but with an ε₂ of 14 that is too damped to count as a plasmon. The lowest zero that is sharp, or has little loss, is the plasmon at 16.06 eV.", "Up to 8 eV, the mean ε₂ of the transitions between bands has a local peak of 20 at 3.6 eV. It is already over 1 at 0.3 eV, the lowest energy that is looked at, so no onset is given. A clear window, in which it stays under 1 just above the plasmon, is looked for only where the plasmon lies under 5 eV.", "Between 0.5 and 5 eV, a small sphere of it in water absorbs with its most prominent peak at 3.04 eV, where its cross-section for each volume is 22 μm² per μm³ and ε is −0.12 + 14i. By 5 eV that cross-section has risen further, to 84. The sphere's plasmon needs ε₁ near −3.5 and a small ε₂."]}, "run_times": {"this_property": ["r²SCAN single point with independent-particle optics (8 atoms, 10×10×10 k-mesh, 72 empty bands, spin-polarised): 14 min on 4 vCPUs (AMD EPYC)."]}}